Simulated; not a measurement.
{"subject": "A step of wet etching: the Si–O bond of Si(OSiH₃)(OH)₂–OSiH₃, attacked in water by F⁻, with 2 further water molecules", "context": "The cluster is a free molecule that stands for one site of SiO₂, with no lattice to hold it. The etchant is met in ammonium fluoride and buffered HF. Clusters and etchants are crossed systematically, so this needn't be a workable etch, and one step's rate isn't a film's etch rate.", "cluster_smiles": "O[Si:1](O)(O[SiH3])[O:2][SiH3]", "etchant_smiles": "[F-:3]", "numbered_atoms": "1 is the centre, 2 leaves it, and 3 or an atom like it attacks. Protons on N, O, S and halogens are free to move, so the names are of the starting forms.", "total_charge": -1, "method": {"search": "A learned potential (OrbMol-v2), with a correction for the solvent that we fitted to DFT, searched at random for the complexes, intermediates and saddles, with protons passing directly or by way of the other molecules. It kept only paths on which the named etchant breaks the named bond, though a water may bind the centre too, and which leave the cluster's other bonds whole. So an attack by another of the molecules, on another bond or on a capping group may be faster. Most of that search ran on a quicker network that we taught to copy the potential, which then refined the lowest. All structures are closed shells, so no path by way of radicals, or of the solid's own electrons and holes, was searched.", "structures_and_vibrations": "B3LYP-D4 in PySCF, in a C-PCM continuum of water with SMD's radii (but at least 2 Å for metals), then converged the lowest candidates, followed each saddle downhill to both its ends by relaxations in short steps, and gave the vibrations, by differences of its forces. Its basis is def2-SVP on H to F, and def2-TZVP on heavier atoms without the main groups' f functions, with diffuse functions on N, chalcogens and halogens. Every structure, vibration and energy here is from DFT or beyond. ", "energies": "Final energies are single points by PySCF, in the def2-TZVPD basis with density fitting, in SMD's continuum of water at 25 °C, with SMD18's radii for Br and I and at least 2 Å for each metal. Elements past Kr have def2's scalar-relativistic core potentials, and there is no other relativity, no spin–orbit coupling and no counterpoise correction. The second continuum is C-PCM, with 1.2 times the van der Waals radii (1.32 Å for H, and at least 2.4 Å for metals) and no surface tensions. The values in a vacuum are on the same structures. There most ions with two or more negative charges don't bind their last electrons, which only the basis holds in. CCSD(T) is a composite estimate of its basis limit in a vacuum, with ωB97M-V's solvation energy added: Hartree–Fock in quadruple zeta, MP2's correlation extrapolated from triple and quadruple zeta (both by PySCF), and Psi4's DLPNO-CCSD(T) less its local MP2 in triple zeta, with its normal cut-offs, but for a tight one on pairs and looser ones on triples. The bases are jun-cc-pV(n+d)Z for H, B to F and Al to Cl, cc-pwCVnZ for the d block, and aug-cc-pwCVnZ less its highest diffuse shell for the heavier p block, with core potentials from Cu on. The d block's outer cores and the heavier p block's d shells are correlated, and other cores are frozen. On 14 small reactions of ours, the local approximation was 0.014 eV (0.6% of their mean size) from canonical CCSD(T) on average, and at most 0.04 eV (3%), and bound every complex a little too weakly.", "charges_and_bond_orders": "Charges, Wiberg's bond orders (both in intrinsic atomic orbitals) and frontier levels are ωB97M-V's in SMD. Atoms are numbered by their lines in that point's own structure, and angles are in degrees.", "free_energies": "A free energy adds to each method's energy the zero-point and thermal terms of a rigid rotor and harmonic oscillator, with Grimme's free-rotor entropy for soft modes, at 1 mol/L. Each state is the lowest arrangement that was found for it, with no symmetry number or entropy of conformers, so values are for one bond. Changes of conformer and of hydrogen bonds, the moves of protons away from an intermediate's centre or within the reactants' and products' complexes, and a metal's uptake of water are all taken to be fast.", "barriers_and_rates": "The barrier is the largest rise in free energy along the path, from the separate reactants, their complex, or any intermediate that is reached before that rise's top. B3LYP-D4, with estimated thermal terms, judges which minima off the path are so reached. But where such a minimum seemed deep enough to raise the barrier, and its way in lay within about 30 kJ/mol of that top, ωB97M-V at 25 °C settles it for all methods. Every method's barrier is along the path that is lowest by ωB97M-V, which needn't be its own lowest. Rates are Eyring's, with no tunnelling or recrossing. The continuum is that of pure water at 25 °C at every temperature, which is a rough stand-in for a hot or concentrated bath, and its own entropy is counted in the energy. Bringing molecules together costs a gas's entropy here, so a barrier from the separate reactants probably grows too fast with temperature, by roughly 15 kJ/mol in 100 K, and these rates give no reliable activation energy."}, "known_errors": "These calculations missed their check against measurements, in every method. On 31 measured rates of molecules in water, ωB97M-V's barriers are 13 kJ/mol (17%) off on average, which is over a hundredfold in rate. It orders 49 of 53 clearly different pairs of molecules' rates rightly, but its differences are about as far off as the measured ones are large. Against 19 etch rates of Si, Ge and their compounds, each taken as one site's barrier, it's 27 kJ/mol (30%) off, and orders only 16 of 21 clear pairs rightly, so it doesn't predict selectivities. Its 22 activation energies are 30 kJ/mol (51%) too low on average. No molecule tested an oxidation, fluoride's attack on Si, or any bond of Si or Ge but Si–O, and nothing tested HfO₂, ZrO₂, a low-k film or any III–V compound but AlN. For Si–O bonds, ωB97M-V's barriers are 13 kJ/mol (19%) too high on average for four methylsiloxanes with H₃O⁺ and OH⁻, but 30 (30%) too low against six etch rates of silica. In our own tests, three new searches in place of the one, with an earlier and less thorough way of following them up, moved 102 barriers by 4 kJ/mol (6%) on average, 13 of them by over 10, and by at most 26. Converging and vibrating the structures again in a triple-zeta basis on every atom moved 21 smaller cases' barriers by 1.2 kJ/mol (1.4%) on average, and by at most 4. The forces leave out the grid's response. Adding it, on a finer grid, moved 34 structures' free energies by 0.3 kJ/mol on average (0.4% of a typical barrier), and by at most 3.", "separate_reactants": {"about": "The zero of every level is the cluster alone at 1 mol/L, and the etchant together with its waters at 1 mol/L, each in the continuum.", "cluster": {"centre": "Si2", "centre's_charge": 1.96, "centre's_neighbours": [{"atoms": "Si2–O6", "group": "O(Si), which leaves", "length_ang": 1.619, "bond_order": 0.73, "charge": -1.02, "hydrogen_bonds_accepted": 0}, {"atoms": "Si2–O1", "group": "OH", "length_ang": 1.633, "bond_order": 0.76, "charge": -0.91, "hydrogen_bonds_accepted": 0, "angle_from_the_leaving_atom": 105}, {"atoms": "Si2–O3", "group": "OH", "length_ang": 1.636, "bond_order": 0.75, "charge": -0.91, "hydrogen_bonds_accepted": 0, "angle_from_the_leaving_atom": 112}, {"atoms": "Si2–O4", "group": "O(Si)", "length_ang": 1.619, "bond_order": 0.72, "charge": -1.02, "hydrogen_bonds_accepted": 0, "angle_from_the_leaving_atom": 111}], "highest_filled_eV": -11.099, "lowest_empty_eV": 0.637, "imaginary_modes_counted_as_real_per_cm": ["16i"]}, "etchant_with_its_waters": {"molecules": "F⁻ + 2 H₂O", "highest_filled_eV": -10.877, "imaginary_modes_counted_as_real_per_cm": ["32i"]}}, "mechanism": "associative: the centre takes a new group, and the bond breaks afterwards", "lowest_path_found": [{"point": "the reactants' complex", "molecules": "Si₃H₈O₄ + F⁻ + 2 H₂O", "free_energy_at_25_C_kJ_per_mol": {"ωB97M-V": 5.0, "PBE0-D3(BJ)": 2.1, "r²SCAN-D4": -3.9, "LC-ωPBE-D3(BJ)": 9.7, "CCSD(T)": 7.6, "ωB97M-V in C-PCM": 1.6}, "energy_without_thermal_terms_by_ωB97M-V_kJ_per_mol": -62.5, "centre": "Si2", "centre's_charge": 1.93, "centre's_neighbours": [{"atoms": "Si2–O6", "group": "O(Si), which leaves", "length_ang": 1.623, "bond_order": 0.72, "charge": -1.02, "hydrogen_bonds_accepted": 0}, {"atoms": "Si2–O1", "group": "OH", "length_ang": 1.621, "bond_order": 0.8, "charge": -0.95, "hydrogen_bonds_accepted": 0, "angle_from_the_leaving_atom": 109}, {"atoms": "Si2–O3", "group": "OH", "length_ang": 1.629, "bond_order": 0.77, "charge": -0.94, "hydrogen_bonds_accepted": 0, "angle_from_the_leaving_atom": 109}, {"atoms": "Si2–O4", "group": "O(Si)", "length_ang": 1.647, "bond_order": 0.68, "charge": -1.02, "hydrogen_bonds_accepted": 1, "angle_from_the_leaving_atom": 107}]}, {"point": "saddle 1", "what": "Between the two ends of its descents, Si2–F8 forms.", "unstable_mode_per_cm": "133i", "that_mode_mostly_changes": ["Si2–F8"], "free_energy_at_25_C_kJ_per_mol": {"ωB97M-V": 15.9, "PBE0-D3(BJ)": 25.4, "r²SCAN-D4": 13.6, "LC-ωPBE-D3(BJ)": 27.0, "CCSD(T)": 21.4, "ωB97M-V in C-PCM": 18.7}, "energy_without_thermal_terms_by_ωB97M-V_kJ_per_mol": -52.7, "centre": "Si2", "centre's_charge": 1.9, "centre's_neighbours": [{"atoms": "Si2–O6", "group": "O(Si), which leaves", "length_ang": 1.653, "bond_order": 0.68, "charge": -1.02, "hydrogen_bonds_accepted": 0}, {"atoms": "Si2–O1", "group": "OH", "length_ang": 1.658, "bond_order": 0.73, "charge": -0.91, "hydrogen_bonds_accepted": 0, "angle_from_the_leaving_atom": 118}, {"atoms": "Si2–O3", "group": "OH", "length_ang": 1.65, "bond_order": 0.74, "charge": -0.92, "hydrogen_bonds_accepted": 0, "angle_from_the_leaving_atom": 117}, {"atoms": "Si2–O4", "group": "O(Si)", "length_ang": 1.682, "bond_order": 0.62, "charge": -1.04, "hydrogen_bonds_accepted": 0, "angle_from_the_leaving_atom": 98}, {"atoms": "Si2–F8", "group": "F", "length_ang": 2.124, "bond_order": 0.24, "charge": -0.64, "hydrogen_bonds_accepted": 2, "angle_from_the_leaving_atom": 83}]}, {"point": "intermediate 1", "what": "an adduct", "molecules": "Si₃H₈O₄F⁻ + 2 H₂O", "free_energy_at_25_C_kJ_per_mol": {"ωB97M-V": 9.5, "PBE0-D3(BJ)": 17.6, "r²SCAN-D4": 7.2, "LC-ωPBE-D3(BJ)": 19.7, "CCSD(T)": 11.3, "ωB97M-V in C-PCM": 7.3}, "energy_without_thermal_terms_by_ωB97M-V_kJ_per_mol": -66.7, "centre": "Si2", "centre's_charge": 1.9, "centre's_neighbours": [{"atoms": "Si2–O6", "group": "O(Si), which leaves", "length_ang": 1.746, "bond_order": 0.53, "charge": -1.02, "hydrogen_bonds_accepted": 1}, {"atoms": "Si2–O1", "group": "OH", "length_ang": 1.677, "bond_order": 0.71, "charge": -0.92, "hydrogen_bonds_accepted": 0, "angle_from_the_leaving_atom": 90}, {"atoms": "Si2–O3", "group": "OH", "length_ang": 1.689, "bond_order": 0.67, "charge": -0.89, "hydrogen_bonds_accepted": 1, "angle_from_the_leaving_atom": 91}, {"atoms": "Si2–O4", "group": "O(Si)", "length_ang": 1.677, "bond_order": 0.65, "charge": -1.02, "hydrogen_bonds_accepted": 0, "angle_from_the_leaving_atom": 92}, {"atoms": "Si2–F8", "group": "F", "length_ang": 1.768, "bond_order": 0.46, "charge": -0.65, "hydrogen_bonds_accepted": 0, "angle_from_the_leaving_atom": 179}]}, {"point": "saddle 2", "what": "Between the two ends of its descents, Si2–O6 breaks.", "unstable_mode_per_cm": "130i", "that_mode_mostly_changes": ["Si2–O6"], "free_energy_at_25_C_kJ_per_mol": {"ωB97M-V": 50.7, "PBE0-D3(BJ)": 52.5, "r²SCAN-D4": 40.3, "LC-ωPBE-D3(BJ)": 61.5, "CCSD(T)": 54.0, "ωB97M-V in C-PCM": 44.7}, "energy_without_thermal_terms_by_ωB97M-V_kJ_per_mol": -21.0, "centre": "Si2", "centre's_charge": 1.94, "centre's_neighbours": [{"atoms": "Si2–O6", "group": "O(Si), which leaves", "length_ang": 2.406, "bond_order": 0.19, "charge": -1.03, "hydrogen_bonds_accepted": 2}, {"atoms": "Si2–O1", "group": "OH", "length_ang": 1.632, "bond_order": 0.78, "charge": -0.92, "hydrogen_bonds_accepted": 0, "angle_from_the_leaving_atom": 84}, {"atoms": "Si2–O3", "group": "OH", "length_ang": 1.633, "bond_order": 0.77, "charge": -0.92, "hydrogen_bonds_accepted": 0, "angle_from_the_leaving_atom": 84}, {"atoms": "Si2–O4", "group": "O(Si)", "length_ang": 1.636, "bond_order": 0.68, "charge": -1.01, "hydrogen_bonds_accepted": 0, "angle_from_the_leaving_atom": 81}, {"atoms": "Si2–F8", "group": "F", "length_ang": 1.653, "bond_order": 0.55, "charge": -0.62, "hydrogen_bonds_accepted": 0, "angle_from_the_leaving_atom": 179}], "other_imaginary_modes_counted_as_real_per_cm": ["11i"]}, {"point": "the products' complex", "molecules": "Si₂H₄O₃F⁻ + SiH₄O + 2 H₂O", "free_energy_at_25_C_kJ_per_mol": {"ωB97M-V": 21.0, "PBE0-D3(BJ)": 17.5, "r²SCAN-D4": 9.7, "LC-ωPBE-D3(BJ)": 28.6, "CCSD(T)": 22.2, "ωB97M-V in C-PCM": 20.4}, "energy_without_thermal_terms_by_ωB97M-V_kJ_per_mol": -48.0, "centre": "Si2", "centre's_charge": 1.93, "centre's_neighbours": [{"atoms": "Si2–O6", "group": "OH(Si), which leaves", "length_ang": 3.545, "bond_order": 0, "charge": -0.96, "hydrogen_bonds_accepted": 0}, {"atoms": "Si2–O1", "group": "OH", "length_ang": 1.636, "bond_order": 0.75, "charge": -0.95, "hydrogen_bonds_accepted": 0}, {"atoms": "Si2–O3", "group": "O", "length_ang": 1.579, "bond_order": 0.97, "charge": -1.08, "hydrogen_bonds_accepted": 2}, {"atoms": "Si2–O4", "group": "O(Si)", "length_ang": 1.641, "bond_order": 0.68, "charge": -1.03, "hydrogen_bonds_accepted": 0}, {"atoms": "Si2–F8", "group": "F", "length_ang": 1.63, "bond_order": 0.59, "charge": -0.61, "hydrogen_bonds_accepted": 0}]}], "barrier": {"at_25_C_kJ_per_mol": {"ωB97M-V": 50.7, "PBE0-D3(BJ)": 52.5, "r²SCAN-D4": 44.2, "LC-ωPBE-D3(BJ)": 61.5, "CCSD(T)": 54.0, "ωB97M-V in C-PCM": 44.7}, "range_over_the_methods_kJ_per_mol": 17.3, "that_range_as_percent_of_ωB97M-V's_barrier": 34, "by_ωB97M-V_it_runs": "from the separate reactants to saddle 2", "its_parts_by_ωB97M-V_kJ_per_mol": {"energy_in_a_vacuum": -126.4, "the_continuum": 105.4, "zero_point_energy": 13.0, "thermal_enthalpy": -5.4, "minus_T_times_entropy": 64.1}, "the_same_rise_by_the_structures'_B3LYP-D4_kJ_per_mol": 62.8}, "rates": [{"celsius": 25, "barrier_by_ωB97M-V_kJ_per_mol": 50.7, "log10_of_the_rate_per_second_with_1_mol_per_L_of_etchant": {"ωB97M-V": 3.9, "PBE0-D3(BJ)": 3.6, "r²SCAN-D4": 5.1, "LC-ωPBE-D3(BJ)": 2.0, "CCSD(T)": 3.3, "ωB97M-V in C-PCM": 5.0}, "log10_of_the_dilute_rate_constant_from_the_separate_reactants_by_ωB97M-V_L_per_mol_s": 3.9}, {"celsius": 80, "barrier_by_ωB97M-V_kJ_per_mol": 61.9, "log10_of_the_rate_per_second_with_1_mol_per_L_of_etchant": {"ωB97M-V": 3.7, "PBE0-D3(BJ)": 3.4, "r²SCAN-D4": 5.2, "LC-ωPBE-D3(BJ)": 2.1, "CCSD(T)": 3.2, "ωB97M-V in C-PCM": 4.6}}], "net_reaction": {"about": "That bond's reaction with the neutral reagent, between separate molecules in the continuum with no explicit water, each at 1 mol/L but for water, which is pure. Against eight measured equilibria, ωB97M-V's net reactions are 28 kJ/mol (109%) too favourable for the four in which HF replaces a borate's OH, and 6 (47%) off on average for the rest. Against the NBS tables (Wagman et al., J. Phys. Chem. Ref. Data 11, Suppl. 2, 1982), ωB97M-V in SMD hydrates a lone HF 14 kJ/mol (43%) too weakly, and a water 4 kJ/mol (16%) too strongly, which by itself makes the side with HF too high.", "smiles": "F + O[Si](O)(O[SiH3])O[SiH3] >> O[SiH3] + O[Si](O)(F)O[SiH3]", "free_energy_at_25_C_kJ_per_mol": {"ωB97M-V": -26.8, "PBE0-D3(BJ)": -24.6, "r²SCAN-D4": -29.7, "LC-ωPBE-D3(BJ)": -23.0, "CCSD(T)": -25.6, "ωB97M-V in C-PCM": -24.1}, "energy_without_thermal_terms_by_ωB97M-V_kJ_per_mol": -21.8}, "starts_in_the_search": 9860, "series": ["Si–OSiH₃, with OH or OSiH₃ on the centre, in which what changes is the number of OSiH₃ groups on the centre", "Si(OSiH₃)–OSiH₃, with OH or F on the centre, in which what changes is the number of F groups on the centre", "Si(OSiH₃)(OH)₂–OSiH₃ with each etchant"], "structures_ang": {"the separate cluster": ["O -2.441 0.734 0.450", "Si -0.810 0.674 0.385", "O -0.113 2.071 0.872", "O -0.294 0.429 -1.129", "Si 0.935 0.482 -2.228", "O -0.396 -0.566 1.340", "Si 0.429 -1.984 1.510", "H -2.897 1.464 0.005", "H -0.295 2.407 1.763", "H 0.892 1.777 -2.947", "H 2.237 0.339 -1.533", "H 0.745 -0.633 -3.183", "H 1.373 -1.848 2.644", "H 1.174 -2.278 0.263", "H -0.540 -3.069 1.789"], "the reactants' complex": ["O -1.071 -0.060 -1.414", "Si -0.035 -0.492 -0.244", "O -0.782 -0.843 1.161", "O 1.058 0.716 -0.001", "Si 2.698 0.902 0.119", "O 0.810 -1.790 -0.726", "Si 1.047 -3.417 -0.754", "F -2.671 1.774 -0.734", "O -0.569 3.233 -0.028", "O -2.974 0.651 1.571", "H -1.737 0.674 -1.202", "H -1.596 -0.313 1.395", "H 3.342 0.606 -1.183", "H 2.951 2.310 0.498", "H 3.242 -0.008 1.155", "H 0.206 -4.027 -1.811", "H 2.477 -3.666 -1.049", "H 0.695 -4.005 0.560", "H 0.089 2.517 0.021", "H -1.397 2.763 -0.300", "H -2.849 1.320 2.261", "H -2.934 1.153 0.705"], "saddle 1": ["O 1.196 0.851 1.616", "Si -0.201 0.724 0.731", "O -1.563 0.105 1.426", "O -0.631 2.346 0.848", "Si -0.908 3.543 -0.228", "O -0.085 0.636 -0.915", "Si 0.217 -0.538 -2.028", "F 0.422 -1.303 0.608", "O 2.856 -2.360 0.520", "O -1.568 -2.795 1.362", "H 1.653 0.004 1.721", "H -1.650 -0.867 1.470", "H -1.266 4.766 0.534", "H -2.031 3.214 -1.145", "H 0.295 3.837 -1.050", "H 0.042 0.114 -3.352", "H 1.607 -1.046 -1.954", "H -0.744 -1.663 -1.943", "H 1.949 -1.970 0.529", "H 3.225 -2.085 -0.332", "H -0.733 -2.423 0.986", "H -2.080 -3.091 0.595"], "intermediate 1": ["O -0.252 2.040 0.587", "Si -0.490 0.665 -0.344", "O 0.554 0.276 -1.613", "O -1.812 -0.331 -0.082", "Si -3.307 -0.458 -0.747", "O 0.487 -0.257 0.772", "Si 0.295 -1.799 1.283", "F -1.453 1.622 -1.476", "O 2.792 0.968 1.557", "O 3.303 0.394 -1.185", "H -0.670 2.824 0.205", "H 0.296 0.687 -2.451", "H -3.960 -1.633 -0.116", "H -3.244 -0.688 -2.213", "H -4.140 0.740 -0.479", "H -0.812 -1.945 2.264", "H 1.557 -2.193 1.964", "H 0.060 -2.747 0.163", "H 3.220 0.362 2.181", "H 1.925 0.539 1.342", "H 2.342 0.324 -1.384", "H 3.311 0.610 -0.229"], "saddle 2": ["O 0.191 -0.720 2.148", "Si 0.150 0.685 1.320", "O -1.269 1.451 1.064", "O 1.370 0.966 0.266", "Si 2.622 1.968 -0.091", "O -0.576 -0.710 -0.502", "Si 0.356 -0.750 -1.827", "F 0.667 1.656 2.555", "O -2.996 0.188 -0.710", "O -0.930 -2.895 0.841", "H -0.182 -1.536 1.745", "H -1.926 1.064 0.442", "H 3.287 1.443 -1.305", "H 2.124 3.341 -0.353", "H 3.595 2.009 1.028", "H 0.515 0.577 -2.491", "H -0.257 -1.648 -2.857", "H 1.725 -1.288 -1.583", "H -2.111 -0.295 -0.726", "H -3.601 -0.400 -0.233", "H -0.887 -2.123 0.192", "H -1.866 -2.984 1.074"], "the products' complex": ["O 1.337 -1.504 1.499", "Si 1.773 -0.327 0.449", "O 1.165 -0.422 -1.005", "O 1.513 1.122 1.173", "Si 1.244 2.729 0.972", "O -0.703 1.257 -1.531", "Si -2.084 0.986 -0.681", "F 3.398 -0.457 0.426", "O -1.070 -2.648 0.999", "O -0.478 -2.380 -1.642", "H 0.441 -1.914 1.375", "H 0.063 0.603 -1.364", "H 1.694 3.181 -0.367", "H -0.199 3.025 1.135", "H 2.005 3.459 2.014", "H -2.948 -0.034 -1.335", "H -2.838 2.261 -0.611", "H -1.785 0.513 0.697", "H -0.968 -2.614 0.012", "H -1.791 -2.033 1.199", "H 0.203 -1.667 -1.441", "H 0.029 -3.136 -1.973"]}, "run_times": ["search by a learned potential (OrbMol-v2) plus a model of solvation, 3 runs (11 to 22 atoms): 97 to 1,628 s each on 16 vCPUs (AMD EPYC).", "convergence of saddles, with the descents to their ends, by B3LYP-D4 in C-PCM water, in PySCF, 2 runs (22 atoms): 418 to 611 s each on 8 vCPUs (AMD EPYC, Intel Xeon).", "relaxation of the lowest candidates by B3LYP-D4 in C-PCM water, in PySCF, 3 runs (22 atoms): 364 to 505 s each on 8 vCPUs (AMD EPYC, Intel Xeon).", "vibrations by B3LYP-D4 in C-PCM water, in PySCF, 6 runs (15 to 22 atoms): 145 to 674 s each on 16 vCPUs (AMD EPYC, Intel Xeon).", "relaxation of the lowest candidates by B3LYP-D4 in C-PCM water, in PySCF, 5 runs (2 to 15 atoms): 12 to 315 s each on 4 vCPUs (AMD EPYC, Intel Xeon).", "search by a learned potential (OrbMol-v2) plus a model of solvation, 3 runs (2 to 7 atoms): 11 to 398 s each on 4 vCPUs (AMD EPYC).", "vibrations by B3LYP-D4 in C-PCM water, in PySCF, 4 runs (2 to 11 atoms): 7 to 245 s each on 4 vCPUs (AMD EPYC).", "def2-TZVPD single points in PySCF, in four functionals in SMD water, and in ωB97M-V also in C-PCM and a vacuum, 10 runs (2 to 22 atoms): 11 to 714 s each on 4 vCPUs (AMD EPYC)."]}